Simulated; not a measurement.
{"formula": "C8H7CuF3N4O4S", "space_group": "Cc", "property": "orbital make-up of the electronic states", "method": {"name": "r²SCAN+rVV10, with Löwdin's projections of the states", "program": "our DFT code", "known_error": "In our tests on 61 crystals, our DFT code and VASP agreed within 0.05 eV on a centre and 1 point on a share nine times in ten, but another choice of orbitals often changes a share by 10 to 60% of itself, and typically moves a centre by 0.1 eV, or by 0.3 for an early metal's d and 0.7 for a metal's p."}, "notes": ["Our DFT code projects the states on free atoms' orbitals, made orthogonal by Löwdin's method, and our own script averages over energy, so counts and shares are approximate.", "A shell's centre is the mean energy of the middle 80% of its filled states, over all its element's atoms, and its marks are the means around their 10% and 90% points. Its count includes its share of the bonds, so a formally empty shell has one too.", "Energies are from the valence-band top, and states are counted down to −12 eV. A shell may have gaps between its marks, so its centre is a mean and needn't be a level. Weight in a distant band can pull a mark far out, and the centre too.", "The shares of the highest filled and the lowest empty state are means over any states that are degenerate with them. Those within 0.3 eV can differ, since a flatter band nearby can outweigh that state.", "The rest of the states lies in shells that aren't named, such as most elements' outer s, or in no orbital, as between the atoms. Most metals' empty p shells aren't projected on, so their neighbours' counts and shares take in part of that weight.", "The remaining notes are on the crystal's structure and ground state.", "r²SCAN binds monovalent Cu in oxides too weakly against divalent Cu and the metal, by about 0.1 eV for each Cu atom in our test against measurement. So it makes Cu₂O unstable against CuO and Cu, though the real one is stable.", "Without a U, the gap in r²SCAN+rVV10 of a compound with moments on an open d shell can be several times too narrow.", "r²SCAN+rVV10 can choose the wrong magnetic order, or give one to a crystal that really has none."], "values": {"filled_shells": {"Cu 3d": {"electrons_per_atom": 9.2, "centre_eV": -1.84, "lower_mark_eV": -4.5, "upper_mark_eV": -0.3}, "C 2p": {"electrons_per_atom": 2.5, "centre_eV": -6.04, "lower_mark_eV": -10.9, "upper_mark_eV": -2.0}, "O 2p": {"electrons_per_atom": 4.9, "centre_eV": -3.68, "lower_mark_eV": -7.1, "upper_mark_eV": -1.3}, "N 2p": {"electrons_per_atom": 3.3, "centre_eV": -5.29, "lower_mark_eV": -10.4, "upper_mark_eV": -1.9}, "H 1s": {"electrons_per_atom": 0.6, "centre_eV": -6.87, "lower_mark_eV": -10.7, "upper_mark_eV": -4.1}, "S 3p": {"electrons_per_atom": 1.4, "centre_eV": -6.86, "lower_mark_eV": -10.4, "upper_mark_eV": -5.1}, "F 2p": {"electrons_per_atom": 5.1, "centre_eV": -6.6, "lower_mark_eV": -10.1, "upper_mark_eV": -4.7}}, "shares_within_0.3_eV_of_the_valence_band_top_percent": {"Cu 3d": 50, "O 2p": 21, "N 2p": 16, "C 2p": 3, "H 1s": 1, "the rest": 8}, "shares_within_0.3_eV_of_the_conduction_band_bottom_percent": {"Cu 3d": 61, "O 2p": 18, "N 2p": 9, "C 2p": 2, "H 1s": 1, "the rest": 10}, "shares_of_the_highest_filled_state_percent": {"Cu 3d": 49, "N 2p": 19, "O 2p": 17, "C 2p": 4, "H 1s": 1, "the rest": 9}, "shares_of_the_lowest_empty_state_percent": {"Cu 3d": 64, "O 2p": 17, "N 2p": 8, "C 2p": 1, "H 1s": 1, "the rest": 9}}, "structure": {"cell": {"a": 13.041, "b": 13.958, "c": 6.688, "beta": 109.03}, "sites": [["Cu", "4a", -0.0056, 0.0034, -0.0086], ["C", "4a", 0.088, 0.2036, 0.1583], ["C", "4a", 0.1021, 0.4183, 0.369], ["C", "4a", 0.1105, 0.1874, 0.4923], ["C", "4a", 0.1441, 0.4896, 0.8923], ["C", "4a", 0.1733, 0.3429, 0.3824], ["C", "4a", 0.254, 0.4776, 0.9278], ["C", "4a", 0.2828, 0.3601, 0.4178], ["C", "4a", 0.3222, 0.0897, 0.0909], ["O", "4a", -0.0016, 0.065, 0.7408], ["O", "4a", 0.2491, 0.2581, 0.9553], ["O", "4a", 0.3718, 0.1828, 0.7934], ["O", "4a", 0.4416, 0.2412, 0.1597], ["N", "4a", 0.0469, 0.1211, 0.1839], ["N", "4a", 0.0596, 0.1113, 0.3938], ["N", "4a", 0.1303, 0.2474, 0.3491], ["N", "4a", 0.3221, 0.4494, 0.44], ["H", "4a", 0.0168, 0.4037, 0.3392], ["H", "4a", 0.0907, 0.2328, 0.0112], ["H", "4a", 0.0925, 0.4276, 0.8808], ["H", "4a", 0.1343, 0.2021, 0.6593], ["H", "4a", 0.2886, 0.4064, 0.9465], ["H", "4a", 0.3391, 0.3016, 0.4277], ["H", "4a", 0.4677, 0.3711, 0.2144], ["S", "4a", 0.3494, 0.2054, 0.9863], ["F", "4a", 0.2323, 0.0498, 0.9611], ["F", "4a", 0.3094, 0.103, 0.2796], ["F", "4a", 0.4051, 0.0292, 0.1158]], "relaxed_in": "r²SCAN+rVV10", "starting_structure": "a measured one from the Crystallography Open Database"}, "ground_state": {"method": "r²SCAN+rVV10", "program": "our DFT code", "energy_above_hull_meV_per_atom": 299, "magnetic_order": "antiferromagnetic"}, "notes_on_the_results": {"notes": ["What a shell has below the lowest energy that is counted, as in the 2s bands of N, O and F, is left out, so its count can be short. That limit may run through a band here, so the marks and centres of C 2p, N 2p, H 1s, S 3p and F 2p may depend on it."]}, "run_times": {"this_property": ["Our DFT code, r²SCAN+rVV10 single point with density of states (56 atoms, 36 k-points, 324-point k-mesh for the density of states, spin-polarised): 18 min on 16 vCPUs (AMD EPYC)."]}}